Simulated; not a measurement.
{"formula": "ZrTi2Au", "space_group": "Ama2", "property": "Mössbauer parameters", "of": {"nucleus": "197Au"}, "method": {"name": "r²SCAN", "program": "dft", "known_error": "Those of linear gold(I) were 11 to 38% too small, and those of square-planar gold(III) up to 1.9 mm/s off, most of all where the measured one is near zero. These runs use the DFT code's usual PAW data, as the ground state did."}, "notes": ["The hyperfine field rests on the calculated magnetic order, leaves out its orbital and dipolar parts, which can be as large, and isn't given as a value. It has hardly been tested at this nucleus, and may be several times off.", "Spin–orbit coupling is left out, which can move the gradients at and beside Au. In our tests it moved some heavy elements' by next to nothing, and Bi's in Bi₂Se₃ by over half.", "The gradients are those of the magnetic state, whose order, uneven filling of the orbitals or slight distortion can give a site a gradient or an asymmetry that the structure's symmetry forbids.", "The line was fitted to shifts from −1.47 to +2.45 mm/s, so one outside that range may be further off."], "caution": "The crystal's structure or ground state is in some doubt; see the notes after the results.", "values": {"sites": {"Au": {"isomer_shift_mm_per_s": null, "quadrupole_splitting_mm_per_s": 0.16, "Vzz_1e21_V_per_m2": 1.46, "asymmetry": 0.5, "Vzz_axis": "towards a neighbouring Ti", "contact_hyperfine_field_T": null}}}, "structure": {"cell": {"a": 5.285, "b": 7.41, "c": 7.379}, "sites": [["Zr", "4b", 0.25, 0.1309, 0], ["Ti", "4a", 0, 0, 0.3826], ["Ti", "4b", 0.25, 0.3793, 0.2473], ["Au", "4b", 0.25, 0.2494, 0.6248]], "relaxed_in": "r²SCAN", "starting_structure": "a calculated one from the Open Quantum Materials Database"}, "ground_state": {"method": "r²SCAN", "program": "dft", "energy_above_hull_meV_per_atom": 32, "magnetic_order": "antiferromagnetic", "kind_of_order_is_decided_in_this_method": false}, "notes_on_the_results": {"notes": ["The parameters are for atoms at rest. Velocities are for the γ ray of 77.3 keV. The splitting has the sign of eQVzz, for the ground level's tabulated quadrupole moment Q of +547 mb (Stone, IAEA, INDC(NDS)-0833, 2021).", "At Au the isomer shift comes out as +5.51 mm/s.", "At Au the calculation gives a contact hyperfine field of size 7.8 T.", "By Löwdin's projections in the DFT code, Au's d orbitals hold 9.45 electrons, and dxy + dx²−y² − (dxz + dyz)/2 − dz² is 0.00, with z along the axis of Vzz. These counts move charge from anions to cations, so they compare only between sites with like neighbours, and to about 0.03 electron. A positive imbalance makes Vzz more positive, but uneven p orbitals, which aren't counted, often outweigh it.", "The isomer shift is against a source in Pt, from the density at the nucleus by a straight line that is fitted to the measured shifts of 12 sites. It misses those by nearly a fifth of their range, so the shift isn't given as a value.", "The remaining notes are on the crystal's structure and ground state.", "DFT often gives a metal weak moments that the real one lacks, so this one's may not be real."]}, "run_times": {"this_property": ["r²SCAN single point with electric field gradients (16 atoms, 648 k-points, spin-polarised): 6.0 min on 16 vCPUs (Intel Xeon).", "r²SCAN single point with electric field gradients on a coarser k-mesh as a check (16 atoms, 300 k-points, spin-polarised): 2.6 min on 16 vCPUs (Intel Xeon).", "r²SCAN single point, 2 runs (16 atoms, 300 k-points, spin-polarised): 1.8 to 3.7 min each on 16 vCPUs (AMD EPYC).", "Together these used 3.8 vCPU-hours."]}}